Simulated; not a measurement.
{"formula": "Rb3K5H8", "space_group": "R-3m", "property": "orbital make-up of the electronic states", "method": {"name": "r²SCAN, with Löwdin's projections of the states", "program": "our DFT code", "known_error": "In our tests on 61 crystals, our DFT code and VASP agreed within 0.05 eV on a centre and 1 point on a share nine times in ten, but another choice of orbitals often changes a share by 10 to 60% of itself, and typically moves a centre by 0.1 eV, or by 0.3 for an early metal's d and 0.7 for a metal's p."}, "notes": ["Our DFT code projects the states on free atoms' orbitals, made orthogonal by Löwdin's method, and our own script averages over energy, so counts and shares are approximate.", "A shell's centre is the mean energy of the middle 80% of its filled states, over all its element's atoms, and its marks are the means around their 10% and 90% points. Its count includes its share of the bonds, so a formally empty shell has one too.", "Energies are from the valence-band top, and states are counted down to −12 eV, or −17 for Rb 4p and K 3p. A shell may have gaps between its marks, so its centre is a mean and needn't be a level. Weight in a distant band can pull a mark far out, and the centre too.", "The shares of the highest filled and the lowest empty state are means over any states that are degenerate with them. Those within 0.3 eV can differ, since a flatter band nearby can outweigh that state.", "These states are calculated without spin–orbit coupling, which would split Rb 4p.", "The remaining notes are on the crystal's structure and ground state.", "The gap in r²SCAN is typically 20 to 30% too narrow, by our tests."], "caution": "Some of these results are doubtful; see the notes after them.", "values": {"filled_shells": {"Rb 4p": {"electrons_per_atom": 6.0, "centre_eV": -10.45, "lower_mark_eV": -10.6, "upper_mark_eV": -10.3}, "K 3p": {"electrons_per_atom": 6.0, "centre_eV": -13.11, "lower_mark_eV": -13.3, "upper_mark_eV": -12.9}, "H 1s": {"electrons_per_atom": 1.6, "centre_eV": -0.46, "lower_mark_eV": -1.0, "upper_mark_eV": -0.2}}, "shares_within_0.3_eV_of_the_valence_band_top_percent": {"H 1s": 91, "the rest": 9}, "shares_within_0.3_eV_of_the_conduction_band_bottom_percent": {"H 1s": 2, "the rest": 98}, "shares_of_the_highest_filled_state_percent": {"H 1s": 95, "the rest": 5}, "shares_of_the_lowest_empty_state_percent": {"the rest": 100}}, "structure": {"cell": {"a": 8.19, "c": 20.078}, "sites": [["Rb", "9d", 0.5, 0, 0.5], ["K", "3a", 0, 0, 0], ["K", "3b", 0, 0, 0.5], ["K", "9e", 0.5, 0, 0], ["H", "6c", 0, 0, 0.2544], ["H", "18h", 0.1639, 0.8361, 0.5861]], "relaxed_in": "r²SCAN", "starting_structure": "a calculated one from the Alexandria database"}, "ground_state": {"method": "r²SCAN", "program": "our DFT code", "energy_above_hull_meV_per_atom": 5, "magnetic_order": "none"}, "notes_on_the_results": {"notes": ["The highest energy at which Rb 4p holds most of the states is −10.23 eV, and the next band begins 8.30 eV above that. The highest energy at which K 3p holds most of the states is −12.88 eV, and the next band begins 2.10 eV above that.", "The rest of the states lies in shells that aren't named, such as most elements' outer s, or in no orbital, as between the atoms. At the conduction-band bottom it is so large that the named shells are a poor description. Most metals' empty p shells aren't projected on, so their neighbours' counts and shares take in part of that weight."]}, "run_times": {"this_property": ["Our DFT code, r²SCAN single point with density of states (16 atoms, 4×4×4 k-mesh, 9×9×9 k-mesh for the density of states): 16 s on 16 vCPUs (Intel Xeon)."]}}